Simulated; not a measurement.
{"formula": "Na2Y2O(BO3)2", "space_group": "P2_1/c", "property": "Bader charges", "method": {"name": "r²SCAN, with Bader's analysis of the density", "program": "our DFT code", "known_error": "In our tests on over 100 crystals, our DFT code's and VASP's mean charges of an element differed by 0.01 e in the median, and by about 0.3 e at most, in perchlorates, where our DFT code's match a calculation with all the electrons."}, "notes": ["Sites are numbered by element in the order of the structure's list, and are given only where an element's atoms differ by 0.05 e or more.", "A Bader charge is not an oxidation state: in a salt it's usually smaller, and in an alloy it also counts how the atoms share the space.", "Our own script averages the atoms' charges, and gives any maximum of the density on a bond between two like atoms of a non-metal or metalloid to those atoms.", "The remaining notes are on the crystal's structure and ground state.", "The gap in r²SCAN is typically 20 to 30% too narrow, by our tests."], "values": {"mean_charges_e": {"Na": 0.88, "Y": 2.26, "B": 2.39, "O": -1.58}, "charges_of_unlike_sites_e": {"O1": -1.63, "O2": -1.63, "O3": -1.62, "O4": -1.58, "O5": -1.6, "O6": -1.59, "O7": -1.42}, "mean_basin_volumes_Å3": {"Na": 8.4, "Y": 12.0, "B": 1.6, "O": 14.9}}, "structure": {"cell": {"a": 10.571, "b": 6.221, "c": 10.218, "beta": 117.8}, "sites": [["Na", "4e", 0.0237, 0.0581, 0.261], ["Na", "4e", 0.1101, 0.7318, 0.0484], ["Y", "4e", 0.3161, 0.0811, 0.9128], ["Y", "4e", 0.484, 0.5403, 0.1822], ["B", "4e", 0.1837, 0.2477, 0.5805], ["B", "4e", 0.2914, 0.6522, 0.851], ["O", "4e", 0.1019, 0.1648, 0.9438], ["O", "4e", 0.1301, 0.1468, 0.6629], ["O", "4e", 0.1832, 0.7549, 0.3659], ["O", "4e", 0.3325, 0.2373, 0.1338], ["O", "4e", 0.3492, 0.7422, 0.2709], ["O", "4e", 0.3508, 0.0431, 0.4135], ["O", "4e", 0.4737, 0.6243, 0.5969]], "relaxed_in": "r²SCAN", "starting_structure": "a measured one from the Crystallography Open Database"}, "ground_state": {"method": "r²SCAN", "program": "our DFT code", "energy_above_hull_meV_per_atom": 0, "magnetic_order": "none"}, "run_times": {"this_property": ["Our DFT code, r²SCAN single point with Bader charges (52 atoms, 72 k-points): 41 s on 16 vCPUs (AMD EPYC)."]}}